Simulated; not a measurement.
{"formula": "LaYO3", "space_group": "Ibca", "property": "pair of antisites", "of": {"defect": "La and Y on each other's sites", "charge": 0}, "method": {"name": "r²SCAN supercell, relaxed in a fixed cell", "program": "dft", "known_error": "It wasn't checked against measurement; in seven tests a larger cell changed it by up to 0.34 eV, and may change it by more where the two atoms aren't neighbours or leave their sites."}, "notes": ["Two nearby atoms of unlike elements, from among La and Y, were exchanged in a supercell of 80 atoms that repeats every 11.0 Å, and all atoms were relaxed in the fixed cell.", "Only the neutral defect was calculated, though in a crystal with a gap a charged one may cost less.", "An element's sites are numbered in the order in which the structure lists them.", "The remaining notes are on the crystal's structure and ground state.", "The gap in r²SCAN is typically 20 to 30% too narrow, by our tests."], "caution": "The crystal's structure or ground state is in some doubt; see the notes after the results.", "values": {"energy_to_exchange_two_nearby_atoms_eV": -0.12}, "structure": {"cell": {"a": 10.971, "b": 10.992, "c": 11.023}, "sites": [["La", "8a", 0, 0, 0], ["La", "8d", 0.25, 0.2236, 0], ["Y", "8c", 0.2182, 0, 0.25], ["Y", "8e", 0, 0.25, 0.2779], ["O", "16f", 0.098, 0.142, 0.1342], ["O", "16f", 0.1308, 0.1037, 0.8497], ["O", "16f", 0.1404, 0.1262, 0.3907]], "relaxed_in": "r²SCAN", "starting_structure": "an ordered model of a disordered alloy, made by putting other elements into a structure from the Materials Project or the Crystallography Open Database and relaxing it with the learned potential PET-OMat"}, "ground_state": {"method": "r²SCAN", "program": "dft", "energy_above_hull_meV_per_atom": 32, "magnetic_order": "none"}, "notes_on_the_results": {"notes": ["The cheapest pair is La1–Y1 (4.14 Å), whose exchange takes −0.12 eV. Since that is below zero, the crystal is lower with some atoms exchanged than in this order.", "The mean distance to the atoms that were nearest to each site goes from 2.42 to 2.30 Å with Y on La1's site (6 O) and from 2.32 to 2.43 Å with La on Y1's site (6 O, which end at 2.36 to 2.54 Å).", "The crystal's gap in r²SCAN is 4.22 eV, and the swap leaves no level deep in it, and no free electrons or holes.", "A learned potential (PET-OMat) gave DFT its first guesses, and found no other low minimum by pushing the atoms around this pair, leaving aside any in which it goes back. Also relaxed: La1–Y2 (4.11 Å), at the same energy; La1–Y2 (3.68 Å), 0.01 eV higher; La1–Y1 (3.65 Å), 0.01 eV higher; La2–Y2 (3.69 Å), 0.04 eV higher; La2–Y1 (3.71 Å), 0.04 eV higher; La2–Y1 (4.12 Å), 0.04 eV higher; La2–Y2 (4.12 Å), 0.04 eV higher.", "The remaining notes are on the crystal's structure and ground state.", "Another structure of this formula, one from the Materials Project in space group Pnma, lies 16 meV per atom below the crystal."]}, "run_times": {"this_property": ["The learned potential PET-OMat, relaxations of a supercell with an antisite pair (80 atoms, 8 defect positions): 43 s on 16 vCPUs (AMD EPYC).", "r²SCAN relaxation in a fixed cell, 9 runs (80 atoms, 4 k-points): from 23 s to 68 s (both of those: 5 steps) on 16 vCPUs (AMD EPYC), summing to 4.7 min.", "r²SCAN single point, 25 runs: from 22 s (40 atoms, 54 k-points) to 1.7 min (80 atoms, 3×3×3 k-mesh) on 16 vCPUs (AMD EPYC), summing to 21 min.", "r²SCAN single point (40 atoms, 2×2×2 k-mesh): 19 s on 4 vCPUs (AMD EPYC).", "Together these used 7.1 vCPU-hours.", "Its runs, timed or not, include those on the perfect crystal."]}}